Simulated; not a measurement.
{"formula": "Sr2RhCu", "space_group": "Amm2", "property": "optical response and colour of a metal", "method": {"name": "r²SCAN", "program": "dft", "known_error": "In our tests on 21 metals, its reflectance near 633 nm missed the measured one by 4 percentage points in the median, but by 19 to 28 in copper, TiN and AuAl₂, and in an earlier test by 38 in VN."}, "notes": ["The spectrum is that of independent particles, without local fields or spin–orbit coupling. The free electrons' damping isn't calculated, but taken as 0.1 eV. The transitions between bands are smeared by 0.1 eV, and their lifetimes, which would smooth peaks and dips, are left out.", "A reflectance is a flat surface's at normal incidence, and the colour is that of its mirror reflection in daylight. They and ε are means over polarisations. The film is free-standing and has that mean ε, and the sunlight is AM1.5G. The sphere is far smaller than the wavelength, and a value for a range is a mean over photon energy. The dip is the lowest clear local minimum from 390 to 750 nm, and its place is only rough.", "r²SCAN puts the filled d bands of Cu too high, so any transitions from them begin too low, in a true metal by some tenths of an eV.", "The lowest plasmon is taken as the first energy at which ε₁ rises through zero with an ε₂ under 2, or under 5 if that zero is sharp. The strongest peak of energy loss can lie far higher."], "caution": "The crystal's structure or ground state is in some doubt; see the notes after the results.", "structure": {"cell": {"a": 4.356, "b": 4.463, "c": 11.028}, "sites": [["Sr", "2a", 0, 0, 0], ["Sr", "2b", 0.5, 0, 0.2814], ["Rh", "2a", 0, 0, 0.6912], ["Cu", "2b", 0.5, 0, 0.5888]], "relaxed_in": "r²SCAN", "starting_structure": "a calculated one from the Alexandria database"}, "values": {"unscreened_plasma_energy_of_free_electrons_eV": 2.3, "least_unscreened_plasma_energy_over_polarisations_eV": 1.86, "polarisation_of_plasmon_and_onset": "along a", "lowest_plasmon_eV": 6.06, "interband_onset_eV": null, "reflectance_percent": {"450 nm": 44, "550 nm": 45, "633 nm": 49, "650 nm": 49}, "permittivity_at_633_nm": {"ε1": -0.5, "ε2": 13}, "dip_in_reflectance": {"wavelength_nm": 440, "reflectance_percent": 44}, "interband_ε2": {"0.5 eV": 52, "0.75 eV": 33, "1 eV": 23, "1.25 eV": 17, "1.5 eV": 16, "2 eV": 13, "3 eV": 9.5, "5 eV": 3.3}, "plasmonic_quality_−ε1/ε2_at_633_nm": 0.04, "colour_CIELAB": {"L*": 74, "a*": 2, "b*": 2, "C*": 3}, "sunlight_absorbed_by_an_opaque_piece_percent": 50, "daylight_through_a_10_nm_film_percent": 37, "width_of_hyperbolic_range_eV": 0.0, "absorption_of_a_small_sphere_in_water_um2_per_um3": {"400 to 700 nm": 21, "700 to 1350 nm": 7.6}, "mean_interband_ε2_from_800_to_2500_nm": 26}, "ground_state": {"method": "r²SCAN", "program": "dft", "energy_above_hull_meV_per_atom": 38, "magnetic_order": "none"}, "notes_on_the_results": {"notes": ["The free electrons' plasma energy is 2.30 eV (2.6 along a, 1.9 along b and 2.3 along c). The plasmon is given for light polarised along a, where the crystal conducts best. That polarisation's ε₁ first rises through zero at 0.23 eV, but with an ε₂ of 145 that is too damped to count as a plasmon. The lowest zero that is sharp, or has little loss, is the plasmon at 6.06 eV. By axis, the lowest plasmons are: 6.06 eV (a zero at 0.23 eV is too damped) along a, 6.26 eV (a zero at 0.31 eV is too damped) along b and 7.59 eV (a zero at 1.16 eV is too damped) along c.", "For light polarised along a, the ε₂ of the transitions between bands is already over 1 at 0.3 eV, the lowest energy that is looked at, so no onset is given. A clear window, in which it stays under 1 just above the plasmon, is looked for only where the plasmon lies under 5 eV.", "At 633 nm, by axis, ε is −7.5 + 15i along a, 0.00 + 13i along b and 6.0 + 12i along c. Depending on the polarisation, it reflects 61% along a, 46% along b and 39% along c, a contrast of 22 points.", "The absorption of a small sphere of it in water has no strong, clear peak between 0.5 and 5 eV, but rises to 128 μm² per μm³ by 5 eV. The sphere's plasmon needs ε₁ near −3.5 and a small ε₂.", "From 1.16 eV to 3.41 eV, ε₁ is negative for one polarisation and positive for another, and that is the widest of several such stretches. But to count as hyperbolic it has to be larger in size than ε₂ in both, and no such range is 0.05 eV wide. Within that stretch it comes nearest at 1.80 eV, where ε is −9.6 + 17i along a, 2.2 + 15i along b and 6.0 + 11i along c.", "The remaining notes are on the crystal's structure and ground state.", "The crystal lies 38 meV per atom above another structure of this formula, one from OQMD in space group R3m."]}, "run_times": {"this_property": ["r²SCAN single point with independent-particle optics (4 atoms, 576 k-points, 288-point k-mesh for the optics, 74 bands, k·p interpolation between the k-points): 84 s on 4 vCPUs (Intel Xeon)."]}}